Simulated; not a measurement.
{"fragment": "I2", "formula": "I2", "face": "D0₂₃-ZrAl₃(110)", "about": "Part of a network of reactions for the thermal atomic layer deposition of ZrAl3 on itself. The slab was cut from the crystal at rev-vdW-DF2's lattice (a = 4.007, c = 17.296 Å), and is 8.6 Å thick, with its lowest 57% of atoms held and Al outermost. In rev-vdW-DF2 it had the lowest surface energy of 26 endings of 5 low-index faces that aren't polar, each in its smallest cell, at chemical potentials midway between those of the film's equilibria with its two neighbouring solids. In rev-vdW-DF2's tests of this slab with Cl, CO and an adatom, a finer k-mesh than the energies' moved an energy of adsorption by up to 0.03 eV (1.9%), a wider cell (where the site was the same) by 0.01 eV (0.7%), and more held layers by 0.05 eV (3.6%), where the percentages are of those energies' mean size. The film is taken to be this form of the crystal, though it may grow in another, or be amorphous.", "method": "Plane-wave PAW DFT. rev-vdW-DF2 made the structures and vibrations, from starts that learned potentials proposed, and r²SCAN+rVV10, optB88-vdW and RPBE are single points on those structures. optB88-vdW is close kin to rev-vdW-DF2, so their agreement shows little, and RPBE has no dispersion, so it binds large fragments too weakly. A star marks what is adsorbed. Each fragment is alone in its cell on a clean face, where a film that grows is crowded and rough. Energies are electronic, with no zero-point energy unless they say so. The slab is Al66Zr18, with its lowest 48 atoms held, in a cell of 1.47 nm² by 27.5 Å, with a dipole correction. Its k-mesh is 2×2 shifted for structures and 3×3 shifted for energies, which are extrapolated from a Gaussian smearing of 0.2 eV. Each energy had a search for lower electronic states. rev-vdW-DF2's also tested for a magnet, and the other methods have spin only where it found one. Free molecules and solids were relaxed in rev-vdW-DF2 too, in cells and meshes of their own, and each method has one cutoff for them and the slab. Atoms count as bonded within 1.22 times the sum of their covalent radii plus 0.1 Å, and hollows of different stacking aren't told apart. Wavenumbers are with the slab held still, so by the reduced mass the stretch of a bond to one of its atoms is too low, by up to about half where that atom is much the lighter.", "search": "The learned potential PET-MAD relaxed 40 starts, which were made by docking it at random sites. It then tried 16 changes to the lowest. Another learned potential relaxed 48 more starts. DFT relaxed 4 of the proposed structures.", "known_errors": ["Against 9 binding energies of H, O and small molecules on Ru, Rh and Ir, derived from measurements, the mean absolute error was 0.33 eV (29% of the mean size) in rev-vdW-DF2, 0.49 (43%) in r²SCAN+rVV10, 0.33 (29%) in optB88-vdW and 0.29 (25%) in RPBE. In rev-vdW-DF2, all of them were too strong. RPBE's error is mostly that of NH₃ and two alkanes, which it binds too weakly or not at all. In rev-vdW-DF2, 7 differences between them of over 0.2 eV (0.61 on average) were 25% off, and 100% had the right sign. So rev-vdW-DF2 missed our pass mark (0.2 eV and 25%, with differences under 50% off and 85% right in sign). Trends between faces are barely tested. No measured case had a halogen, a precursor or a large ligand, or was on Mo or a compound.", "A random 75 early fragments were searched again, about three times as hard and from another seed. In rev-vdW-DF2 that found a state over 0.1 eV lower (3% of a mean formation energy) in 6 of them, by at most 0.8 eV. The larger ones among them had had about 50 to 65 starts on PET-MAD, where later ones have 112."], "first_starts_that_became_something_else_on_PET-MAD": {"2 I*": 35}, "adsorption_energy_eV": {"reaction": "I2(g) → I2*", "rev-vdW-DF2": -1.55, "r²SCAN+rVV10": -1.59, "optB88-vdW": -1.59, "RPBE": -1.1, "range": "0.49 eV, 34% of their mean size (0.04 eV without RPBE)", "signs": "agree"}, "formation_energy_eV": {"reaction": "2 HI(g) → I2* + H2(g)", "rev-vdW-DF2": -1.53, "r²SCAN+rVV10": -1.49, "optB88-vdW": -1.63, "RPBE": -1.03, "range": "0.60 eV, 42% of their mean size (0.14 eV without RPBE)", "signs": "agree"}, "desorption": {"about": "Whole, by detailed balance with an ideal gas, assuming that every collision sticks with no barrier, on 15 sites a nm². It may react sooner. The adsorbate's atoms vibrate harmonically on a rigid slab, with imaginary modes and those under 50 cm⁻¹ raised to that, which understates the entropy of what is loosely bound.", "°C": [200, 300, 400], "rev-vdW-DF2_zero_point_change_on_adsorbing_eV": 0.01, "free_energy_of_adsorption_at_10_Pa_eV": {"rev-vdW-DF2": [-0.39, -0.16, 0.07], "r²SCAN+rVV10": [-0.43, -0.2, 0.03], "optB88-vdW": [-0.43, -0.2, 0.03], "RPBE": [0.06, 0.29, 0.52]}, "log10_rate_constant_per_s": {"rev-vdW-DF2": [-0.5, 2.3, 4.1], "r²SCAN+rVV10": [-0.9, 1.9, 3.8], "optB88-vdW": [-0.9, 1.9, 3.8], "RPBE": [4.3, 6.2, 7.5], "range": [5.2, 4.3, 3.7], "range_without_RPBE": [0.4, 0.4, 0.3]}}, "in_rev-vdW-DF2": {"bonded": "I to 2 Al", "bonds_to_the_slab_Å": {"I2–Al(s)": [2.77, 2.77]}, "own_bonds_Å": {"I1–I2": 3.09}, "bader_charge_e": -0.92, "bader_charges_e": {"I1": -0.38, "I2": -0.54}, "work_function_eV": {"clean": 4.21, "with_it": 5.49}, "largest_move_of_a_slab_atom_Å": 0.14, "wavenumbers_cm-1": "4 5 38 71 71 120", "structure_Å": "I1 0.00 0.00 4.92; I2 -0.34 0.29 1.86; Al(s) 1.33 0.81 -0.28; Al(s) -0.83 -1.39 -0.28"}, "doubts": ["Some of these results are doubtful; see the notes after them."], "notes_on_the_results": {"doubts": ["In DFT 1 of its 4 starts didn't stay whole, and the lowest of those became 2 I*, so this minimum may be a high and short-lived one, whose energy is no guide to how strongly the face binds it."]}, "run_times": ["a search for a fragment's poses with the learned potential PET-MAD (86 atoms): 198 s on 16 vCPUs (AMD EPYC).", "relaxations with a learned potential, and not DFT (86 atoms): 9 s on one shared H100.", "rev-vdW-DF2 relaxation of a slab, 5 runs (84 to 86 atoms): 34 to 275 s each on 16 vCPUs (AMD EPYC, Intel Xeon).", "rev-vdW-DF2 single point on a slab, with a search for lower electronic states, 3 runs (84 to 86 atoms): 20 to 343 s each on 16 vCPUs (AMD EPYC, Intel Xeon).", "r²SCAN+rVV10 single point on a slab, with a search for lower electronic states, 2 runs (84 to 86 atoms): 112 to 119 s each on 16 vCPUs (AMD EPYC).", "optB88-vdW single point on a slab, with a search for lower electronic states, 2 runs (84 to 86 atoms): 48 to 71 s each on 16 vCPUs (AMD EPYC).", "RPBE single point on a slab, with a search for lower electronic states, 2 runs (84 to 86 atoms): 30 to 63 s each on 16 vCPUs (AMD EPYC, Intel Xeon).", "rev-vdW-DF2 force constants of an adsorbate by finite differences in the DFT code (86 atoms): 129 s on 16 vCPUs (AMD EPYC)."]}